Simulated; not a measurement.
{"formula": "Rb2K3TcO6", "space_group": "C2/m", "property": "spin–orbit splittings at the band edges", "method": {"name": "r²SCAN with spin–orbit coupling", "program": "dft", "known_error": "In our tests on 11 semiconductors with no atom heavier than tellurium, r²SCAN's split-off energies were typically 5% under the measured ones (in Carrier and Wei, arXiv:cond-mat/0403409), while its gaps are usually too narrow, and its spin splittings have had only one test against measurement (Sakano et al., arXiv:1205.3005)."}, "notes": ["The bands, and so the gap, were made self-consistent with spin–orbit coupling, with no atom moved.", "The crystal has an inversion, which with time reversal keeps every level twofold, so no band's spins are split.", "Coordinates of k are in the reciprocal axes of the conventional cell.", "The remaining notes are on the crystal's structure and ground state.", "The gap in r²SCAN is typically 20 to 30% too narrow, by our tests."], "structure": {"cell": {"a": 6.336, "b": 10.978, "c": 6.378, "beta": 111.7}, "sites": [["Rb", "4g", 0, 0.3267, 0], ["K", "2a", 0, 0, 0], ["K", "4h", 0, 0.1665, 0.5], ["Tc", "2d", 0, 0.5, 0.5], ["O", "4i", 0.3211, 0, 0.6805], ["O", "8j", 0.1904, 0.3777, 0.6877]], "relaxed_in": "r²SCAN", "starting_structure": "a calculated one from the Open Quantum Materials Database"}, "values": {"r²SCAN_gap_without_the_coupling_eV": 1.92, "r²SCAN_gap_with_the_coupling_eV": 1.91, "valence_top_at": "near k = (0.52, 0.47, −0.48)", "conduction_bottom_at": "zone-boundary point k = (0, 1, 0)", "valence_spin_splitting_meV": 0, "valence_spin_splitting_coefficient_α_eV_Å": 0, "conduction_spin_splitting_meV": 0, "conduction_spin_splitting_coefficient_α_eV_Å": 0}, "ground_state": {"method": "r²SCAN", "program": "dft", "energy_above_hull_meV_per_atom": 0, "magnetic_order": "none"}, "notes_on_the_results": {"notes": ["Without the coupling, neither edge is a threefold level that lies clear of the other bands, so no split-off energy is given."]}, "run_times": {"this_property": ["r²SCAN+SOC single point with band energies (12 atoms, 60 k-points, with a search for the band edges over many further k-points): 20 s on 16 vCPUs (AMD EPYC)."]}}